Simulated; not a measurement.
{"formula": "CaMg14CoO16", "space_group": "Pmmm", "property": "effective masses", "method": {"name": "r²SCAN+U without spin–orbit coupling or phonons, as the bare bands' conductivity masses, averaged over each edge's carriers at 300 K", "program": "The DFT code and BoltzTraP2 26.3.1"}, "notes": ["A carrier's mass is the harmonic mean over directions.", "The distance to the next band is the least at one k-point, among the states within 0.1 eV of the edge.", "The masses are averaged over magnetic domains.", "The moments are held in their order, which a real crystal may have lost at 300 K. Another order, even of nearly the same energy, can halve or double a heavy mass.", "Values are capped at 50 mₑ. A heavier mass is only rough, and the interpolation's noise can make it far too light.", "The calculated cell is nearly 32 copies of a smaller one. That folds the bands, so the next band can be the same one, brought from another wavevector.", "These masses can depend strongly on the U, and with the same U two codes differed by a quarter in one of our tests. Real carriers in such a crystal may hop as small polarons, which are left out.", "The remaining notes are on the crystal's structure and ground state.", "In our tests on oxides, the gap in r²SCAN with a U missed measured ones by 0.5 eV on average, and was about as often too wide as too narrow.", "r²SCAN+U can choose the wrong magnetic order, or give one to a crystal that really has none."], "caution": "Some of these results are doubtful; see the notes after them.", "structure": {"cell": {"a": 4.274, "b": 8.489, "c": 8.508}, "sites": [["Ca", "1a", 0, 0, 0], ["Mg", "1c", 0, 0, 0.5], ["Mg", "1g", 0, 0.5, 0.5], ["Mg", "2o", 0.5, 0.256, 0], ["Mg", "2p", 0.5, 0.251, 0.5], ["Mg", "2s", 0.5, 0, 0.2558], ["Mg", "2t", 0.5, 0.5, 0.2503], ["Mg", "4u", 0, 0.2537, 0.2537], ["Co", "1e", 0, 0.5, 0], ["O", "1b", 0.5, 0, 0], ["O", "1d", 0.5, 0, 0.5], ["O", "1f", 0.5, 0.5, 0], ["O", "1h", 0.5, 0.5, 0.5], ["O", "2m", 0, 0.2619, 0], ["O", "2n", 0, 0.252, 0.5], ["O", "2q", 0, 0, 0.2637], ["O", "2r", 0, 0.5, 0.2567], ["O", "4v", 0.5, 0.2503, 0.2495]], "relaxed_in": "r²SCAN+U (U = 2.3 eV on Co)", "starting_structure": "a calculated one from the Materials Project"}, "values": {"electron_mass_mₑ": "over 50", "electron_masses_by_direction_mₑ": {"along b": "over 50", "along a": "over 50", "along c": "over 50"}, "electron_density_of_states_mass_mₑ": 20, "effective_density_of_conduction_states_at_300_K_per_cm3": 2.2e+21, "distance_to_the_next_conduction_band_of_its_spin_eV": 0.76, "hole_mass_mₑ": 25, "hole_masses_by_direction_mₑ": {"along b": 17, "along a": 17, "along c": "over 50"}, "hole_density_of_states_mass_mₑ": 11, "effective_density_of_valence_states_at_300_K_per_cm3": 9.2e+20, "distance_to_the_next_valence_band_of_its_spin_eV": 0.05}, "ground_state": {"method": "r²SCAN+U", "program": "dft", "energy_above_hull_meV_per_atom": 37, "magnetic_order": "antiferromagnetic"}, "notes_on_the_results": {"notes": ["Electrons: 81 mₑ along b, 230 along a and 6800 along c, with a harmonic mean of 180. Their density-of-states mass, with all bands and valleys, is 19.6 mₑ. At the edge's own wavevector, the next band of its spin lies 0.76 eV higher. Among the states within 0.1 eV of the edge, that vertical distance is no smaller.", "Holes: 16.8 mₑ along b, 17.3 along a and 230 along c, with a harmonic mean of 24.6. Their density-of-states mass, with all bands and valleys, is 11.1 mₑ. At the edge's own wavevector, the next band of its spin lies 0.13 eV lower. Among the states within 0.1 eV of the edge, that vertical distance falls to about 0.05 eV."], "on_the_method": {"known_error": "We have no test on magnets or on bands as narrow as its electrons' and holes', whose masses depend strongly on the functional and the U, and whose real carriers often hop as small polarons."}}, "run_times": {"this_property": ["r²SCAN+U single point with band energies, 6 runs (64 atoms, 72 k-points, spin-polarised): from 88 s (bands at 28 k-points) to 6.7 min (bands at 160 k-points) on 16 vCPUs, summing to 22 min.", "BoltzTraP2, band interpolation and Boltzmann transport (64 atoms, 10 bands, 61 irreducible k-points): 4 s on 4 vCPUs (AMD EPYC).", "Together these used 5.8 vCPU-hours."]}}